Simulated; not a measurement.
{"formula": "SnWO4", "space_group": "Cmmm", "property": "Mössbauer parameters", "of": {"nucleus": "119Sn"}, "method": {"name": "r²SCAN", "program": "dft", "known_error": "In our tests its isomer shifts missed 27 measured ones by 0.12 mm/s on average, and its splittings were typically a quarter off, and too large for tin(II)."}, "notes": ["The parameters are for atoms at rest. Velocities are for the γ ray of 23.87 keV. The splitting has the sign of eQVzz, for the excited level's tabulated quadrupole moment Q of −132 mb (Stone, IAEA, INDC(NDS)-0833, 2021). A site's number counts its element's sites in the structure's order.", "The hyperfine field rests on the calculated magnetic order, leaves out its orbital and dipolar parts, and isn't given as a value. At Sb in Pd₂MnSb it was 15% too large (Phys. Rev. C 13, OSTI 7362589).", "The isomer shift is against CaSnO₃ or SnO₂, from the density at the nucleus by a straight line that is fitted to the measured shifts of 27 sites. How well it ranks similar crystals hasn't been tested.", "Spin–orbit coupling is left out, which can move the gradients at and beside Sn and W. In our tests it moved some heavy elements' by next to nothing, and Bi's in Bi₂Se₃ by over half.", "The gradients are those of the magnetic state, whose order, uneven filling of the orbitals or slight distortion can give a site a gradient or an asymmetry that the structure's symmetry forbids.", "The remaining notes are on the crystal's structure and ground state.", "The ground state's two gaps alone don't show whether spin–orbit coupling has inverted the bands.", "r²SCAN can choose the wrong magnetic order, or give one to a crystal that really has none."], "caution": "The crystal's structure or ground state is in some doubt; see the notes after the results.", "structure": {"cell": {"a": 7.02, "b": 6.753, "c": 5.949}, "sites": [["Sn", "2a", 0, 0, 0], ["Sn", "2d", 0, 0, 0.5], ["W", "4l", 0, 0.5, 0.2796], ["O", "4g", 0.3085, 0, 0], ["O", "4h", 0.2834, 0, 0.5], ["O", "8n", 0, 0.2068, 0.253]], "relaxed_in": "r²SCAN", "starting_structure": "a calculated one from the Alexandria database"}, "values": {"sites": {"Sn1": {"isomer_shift_mm_per_s": 0.32, "quadrupole_splitting_mm_per_s": -0.29, "Vzz_1e21_V_per_m2": 3.54, "asymmetry": 0.15, "Vzz_axis": "along a (towards a neighbouring O)", "contact_hyperfine_field_T": null}, "Sn2": {"isomer_shift_mm_per_s": 0.28, "quadrupole_splitting_mm_per_s": -0.33, "Vzz_1e21_V_per_m2": 3.7, "asymmetry": 0.7, "Vzz_axis": "along c", "contact_hyperfine_field_T": null}}, "mean_isomer_shift_mm_per_s": 0.3}, "ground_state": {"method": "r²SCAN", "program": "dft", "energy_above_hull_meV_per_atom": 181, "magnetic_order": "antiferromagnetic"}, "notes_on_the_results": {"notes": ["At Sn1 the calculation gives a contact hyperfine field of size 28.9 T.", "At Sn2 the calculation gives a contact hyperfine field of zero.", "By Löwdin's projections, Sn1's valence shell holds 0.87 s and 1.43 p electrons, of which the p orbital along the axis of Vzz holds 0.49 electrons, and the two across it 0.47 each on average; Sn2's valence shell holds 0.82 s and 1.46 p electrons, of which the p orbital along the axis of Vzz holds 0.47 electrons, and the two across it 0.49 each on average. These counts move charge from anions to cations, so they compare only between sites with like neighbours, and to about 0.03 electron. In our tests an imbalance of under 0.2 electron followed the gradient poorly. In a few test crystals an s electron was worth about +3.6 mm/s of shift, and a p electron −0.4.", "The remaining notes are on the crystal's structure and ground state.", "The crystal's relaxation began in space group Cmmm with 6 atoms in the primitive cell, and didn't keep that symmetry.", "Another structure of this formula, a measured one (COD 9007595) in space group Pnna, lies 179 meV per atom below the crystal.", "Against the structure on which the magnetic orders were first compared, the lowest one's relaxation strains the crystal by up to 3.0% and shifts atoms by up to 0.18 Å.", "In r²SCAN, a gap as narrow as this crystal's is often half the real one, or less."]}, "run_times": {"this_property": ["r²SCAN single point with electric field gradients, 2 runs (24 atoms, spin-polarised): 38 s (300 k-points) and 72 s (720 k-points) on 16 vCPUs (AMD EPYC).", "r²SCAN single point (24 atoms, 300 k-points, spin-polarised): 42 s on 16 vCPUs (AMD EPYC).", "Together these used 41 vCPU-minutes."]}}